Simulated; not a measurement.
{"formula": "SnP4O12", "space_group": "C2/c", "property": "Mössbauer parameters", "of": {"nucleus": "119Sn"}, "method": {"name": "r²SCAN", "program": "dft", "known_error": "In our tests its isomer shifts missed 27 measured ones by 0.12 mm/s on average, and its splittings were typically a quarter off, and too large for tin(II)."}, "notes": ["The parameters are for atoms at rest. Velocities are for the γ ray of 23.87 keV. The splitting has the sign of eQVzz, for the excited level's tabulated quadrupole moment Q of −132 mb (Stone, IAEA, INDC(NDS)-0833, 2021).", "The isomer shift is against CaSnO₃ or SnO₂, from the density at the nucleus by a straight line that is fitted to the measured shifts of 27 sites. How well it ranks similar crystals hasn't been tested.", "Spin–orbit coupling is left out, which can move the gradients at and beside Sn. In our tests it moved some heavy elements' by next to nothing, and Bi's in Bi₂Se₃ by over half.", "The remaining notes are on the crystal's structure and ground state.", "The gap in r²SCAN is typically 20 to 30% too narrow, by our tests."], "caution": "The crystal's structure or ground state is in some doubt; see the notes after the results.", "structure": {"cell": {"a": 11.853, "b": 8.343, "c": 9.938, "beta": 117.43}, "sites": [["Sn", "4c", 0.25, 0.25, 0], ["P", "8f", -0.0124, 0.2381, 0.0244], ["P", "8f", 0.1817, 0.0018, 0.6967], ["O", "8f", 0.0378, 0.3805, 0.4118], ["O", "8f", 0.0575, 0.0992, 0.153], ["O", "8f", 0.0615, 0.2391, 0.9322], ["O", "8f", 0.1433, 0.1461, 0.5819], ["O", "8f", 0.2272, 0.0618, 0.8549], ["O", "8f", 0.2219, 0.4027, 0.826]], "relaxed_in": "r²SCAN", "starting_structure": "a calculated one from the Materials Project"}, "values": {"sites": {"Sn": {"isomer_shift_mm_per_s": -0.28, "quadrupole_splitting_mm_per_s": 0.82, "Vzz_1e21_V_per_m2": -9.26, "asymmetry": 0.68, "Vzz_axis": "at 28° to its shortest bond (to O)"}}}, "ground_state": {"method": "r²SCAN", "program": "dft", "energy_above_hull_meV_per_atom": 38, "magnetic_order": "none"}, "notes_on_the_results": {"notes": ["By Löwdin's projections, Sn's valence shell holds 0.75 s and 1.35 p electrons, of which the p orbital along the axis of Vzz holds 0.47 electrons, and the two across it 0.44 each on average. These counts move charge from anions to cations, so they compare only between sites with like neighbours, and to about 0.03 electron. In our tests an imbalance of under 0.2 electron followed the gradient poorly. In a few test crystals an s electron was worth about +3.6 mm/s of shift, and a p electron −0.4.", "The remaining notes are on the crystal's structure and ground state.", "Another structure of this formula, one from the Materials Project in space group Pbcn, lies 19 meV per atom below the crystal."]}, "run_times": {"this_property": ["r²SCAN single point with electric field gradients (34 atoms, 100 k-points): 14 s on 16 vCPUs (AMD EPYC).", "r²SCAN single point (34 atoms, 100 k-points): 19 s on 16 vCPUs (AMD EPYC).", "Together these used 8.8 vCPU-minutes."]}}